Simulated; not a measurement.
{"formula": "LaNi3", "space_group": "R-3m", "property": "plasma frequency and Fermi velocity", "method": {"name": "r²SCAN", "program": "The DFT code and BoltzTraP2 26.3.1", "known_error": "In our tests on 28 metals, its plasma frequencies missed the measured ones by 13% in the median and were mostly too high, most of all in the magnets Fe and FeSn, at 1.7 and 2.6 times the measured."}, "notes": ["BoltzTraP2 interpolated the bands from 2128 irreducible k-points. The sums over the Fermi surface are at 300 K, without spin–orbit coupling. The plasma frequency is Drude's, unscreened. All electrons are taken to have one mean free path λ, which isn't calculated. Correlations that make electrons heavier are left out.", "These are the figures of the magnetic order that is given, and can change much with that order."], "caution": "The crystal's structure or ground state is in some doubt; see the notes after the results.", "values": {"plasma_frequency_eV": 2.31, "rms_fermi_velocity_1e5_m_per_s": 1.64, "resistivity_times_mean_free_path_1e-16_ohm_m2": 19.7, "lowest_plasma_frequency_eV": 2.1, "highest_plasma_frequency_eV": 2.4, "resistivity_times_mean_free_path_along_best_axis_1e-16_ohm_m2": 18.3, "resistivity_times_mean_free_path_along_worst_axis_1e-16_ohm_m2": 23.5, "spin_polarisation_of_current_percent": 16}, "structure": {"cell": {"a": 5.013, "c": 24.851}, "sites": [["La", "3a", 0, 0, 0], ["La", "6c", 0, 0, 0.1378], ["Ni", "3b", 0, 0, 0.5], ["Ni", "6c", 0, 0, 0.3324], ["Ni", "18h", 0.1674, 0.8326, 0.2533]], "relaxed_in": "r²SCAN", "starting_structure": "a measured one from the Crystallography Open Database"}, "ground_state": {"method": "r²SCAN", "program": "dft", "energy_above_hull_meV_per_atom": 7, "magnetic_order": "ferromagnetic", "kind_of_order_is_decided_in_this_method": false}, "notes_on_the_results": {"notes": ["The plasma frequency is 2.40 eV in the ab plane and 2.10 along c, with a root mean square of 2.31.", "The resistivity times λ is 18.3 × 10⁻¹⁶ Ω m² in the ab plane and 23.5 along c, with a harmonic mean of 19.7.", "The mean plasma frequency is 1.76 eV for the majority spin and 1.50 eV for the minority spin, which add in squares. In these sums the two spins have 0.22 and 0.92 states per eV and atom, with root-mean-square velocities of 2.83 and 1.18 × 10⁵ m/s. With one relaxation time, the current's spin polarisation is 16%, in favour of the majority spin.", "The remaining notes are on the crystal's structure and ground state.", "The magnetic order is undecided, since the lowest states are too close to rank with confidence. DFT often gives a metal weak moments that the real one lacks, so this one's may not be real."]}, "run_times": {"this_property": ["r²SCAN single point with band energies, 16 runs (12 atoms, 512 k-points, spin-polarised): from 19 s (bands at 58 k-points) to 48 s (bands at 355 k-points) on 16 vCPUs (AMD EPYC), summing to 9.8 min.", "BoltzTraP2, band interpolation and Boltzmann transport, 5 runs (12 atoms, 22 bands): from 7 s (58 irreducible k-points) to 47 s (2,128 irreducible k-points) on 4 vCPUs (AMD EPYC), summing to 85 s.", "Together these used 2.7 vCPU-hours."]}}